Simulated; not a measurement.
{"formula": "Ga3AlP4", "space_group": "P-43m", "property": "point defect", "of": {"defect": "Mg on Al's site"}, "method": {"name": "DD-RSH-CAM supercell at one k-point, with the atoms relaxed from where r²SCAN left them after a search in PBEsol, and corrected for its size, with r²SCAN's changes of energy in a larger supercell of 96 atoms", "program": "VASP 6.6.1, with our DFT code for the band gap and the permittivities, and pydefect 0.10.1 for the correction", "known_error": "Four deep acceptors' levels were 0.4 to 1.2 eV deeper than measured; those tests had no larger supercell and no relaxation in the hybrid."}, "notes": ["Only the nearest neighbours are listed, so longer bonds may be left out.", "A shallow level's depth isn't the hybrid's own, since the model takes its mass and permittivity from the study in r²SCAN.", "The remaining notes are on the crystal's structure and ground state.", "The gap in r²SCAN is typically 20 to 30% too narrow, by our tests."], "values": {"host_band_gap_eV": 2.38, "stable_charges": [0, -1], "transition_levels": [{"charges": "0/-1", "above_valence_band_eV": 0.08, "below_conduction_band_eV": 2.3, "kind": "shallow acceptor"}]}, "structure": {"cell": {"a": 5.46}, "sites": [["Ga", "3c", 0, 0.5, 0.5], ["Al", "1a", 0, 0, 0], ["P", "4e", 0.25, 0.25, 0.25]], "relaxed_in": "r²SCAN", "starting_structure": "an ordered model of a disordered alloy, made by putting other elements into a structure from the Materials Project or the Crystallography Open Database and relaxing it with the learned potential PET-OMat"}, "ground_state": {"method": "r²SCAN", "program": "our DFT code", "energy_above_hull_meV_per_atom": 3, "magnetic_order": "none"}, "notes_on_the_results": {"notes": ["Charges from +3 to −1 were calculated, in a supercell of 48 atoms whose images lie 9.5 Å apart. There, at one mean-value k-point, away from Γ, VASP relaxed 13 defect structures with PBEsol, and then, with r²SCAN, the best at each charge that the defect held. A relaxation stops, often at its first step in the second functional, once it is predicted to gain under 4 meV more in the first or 8 meV in the second, and that gain is counted. One that runs out of steps may have up to 50 meV left. The size correction (after Kumagai and Oba) uses a static permittivity of 10.9.", "VASP then relaxed the perfect cell and five of the defect's structures in DD-RSH-CAM, on the same lattice. The perfect cell's atoms moved by up to 0.01 Å, which gained 0.01 eV, and the defect's structures were given the same moves beforehand. The valence-band top is the perfect cell's highest level, moved by r²SCAN's step from its k-point to the true top, and the gap of 2.4 eV is DD-RSH-CAM's by our DFT code. DD-RSH-CAM's share of exact exchange falls from 100% at short range to 11% at long range, which is the inverse of the crystal's electronic permittivity, and is half way between at 0.4 Å.", "With r²SCAN, VASP also relaxed the states that are stable or nearly so in a larger supercell, of 96 atoms whose images lie 13.4 Å apart, and corrected them likewise. That changed their energies by +0.02 eV at −1. DD-RSH-CAM wasn't run in that cell, and its energies at those charges are given the same changes.", "As the Fermi level rises through the gap, the defect's charge goes from 0 to −1. (0/−1) is shallow: no deeper state of its hole was found, and a hydrogen-like model with a calculated band mass of 0.67 free-electron masses binds it by roughly 0.076 eV. No positive state was found to be stable in the gap (though the crossing (+1/−1) lies only 0.46 eV inside the valence band).", "Counting from the valence-band top, the study from r²SCAN's energies, in HSE06's gap of 2.3 eV, has (0/−1) shallow, about 0.076 eV from the valence-band top by a hydrogen-like model.", "At a charge of −1, it has 4 P at 2.45 Å, where Al had 4 P at 2.35 Å.", "The defect's own relaxation in DD-RSH-CAM gained 0.02 eV at +3, 0.05 eV at +2, 0.01 eV at +1, 0.02 eV at 0 and 0.00 eV at −1."]}, "run_times": {"this_property": ["Our DFT code, r²SCAN DFPT permittivity and Born charges with their ground state (8 atoms, 5×5×5 k-mesh, 5×5×5 k-mesh for the density and further k-points of its own for the field's response): 25 s on 4 vCPUs (AMD EPYC).", "Our DFT code, RPA@r²SCAN dielectric matrix at one q-point with its ground state (8 atoms, 4 k-points, 679 empty bands, 150 eV screening cutoff): 6 s on 16 vCPUs (AMD EPYC).", "Our DFT code, DD-RSH-CAM single point (8 atoms, 54 k-points): 14 s on 16 vCPUs (AMD EPYC).", "Our DFT code, DD-RSH-CAM's screened stand-in single point with band energies (8 atoms, 54 k-points, bands at 2 k-points): 16 s on 16 vCPUs (AMD EPYC).", "Our DFT code, r²SCAN single point (8 atoms, 54 k-points): 4 s on 4 vCPUs (AMD EPYC).", "Our DFT code, HSE06 single point with band energies (8 atoms, 54 k-points, bands at 2 k-points): 17 s on 16 vCPUs (AMD EPYC).", "Our DFT code, r²SCAN single point with band energies (8 atoms, 108 k-points, bands at 4 k-points): 5 s on 4 vCPUs (AMD EPYC).", "Our DFT code, r²SCAN DFPT Γ-point phonons, permittivity and Born charges with their ground state (8 atoms, 5×5×5 k-mesh, 5×5×5 k-mesh for the density and further k-points of its own for the field's response): 19 s on 16 vCPUs (AMD EPYC).", "pydefect, finite-size charge corrections, 22 runs: 2 to 3 s each on 4 vCPUs, summing to 49 s.", "Its runs, timed or not, include those on the perfect crystal, and the semilocal search for the defect's structures."]}}